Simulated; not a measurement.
{"material": "amorphous SiO₂/largely crystalline HfO₂ with an oxide layer of 75% Ce and 25% Dy", "family": "dipole layers between amorphous silica and largely crystalline hafnia", "design": {"dopant": "Ce", "codopant": "Dy", "share": 25}, "added_cations_1e14_per_cm2": {"Ce": 5.44, "Dy": 1.81}, "method": "Learned potentials made this structure. NEP89 quenched the two films, and PET-MAD relaxed them, and then, with every mass set to 25 u, melted the middle of the stack at 5000 K, held it at 3200 K for 4.5 ps, cooled it to 1400 K in 9 ps and then to 100 K, and relaxed it. r²SCAN in our DFT code at 500 eV (PAW, Γ point, dipole correction) then relaxed it for up to 12 steps, towards 0.12 eV/Å. Atoms tagged 0 stayed where the potentials put them, and those tagged 2 moved as one body. The undoped stacks' and crystalline oxides' values were calculated beforehand in our DFT code, with the same PAW files. A threshold shift is the vacuum step of a blank, which is the same stack with a layer of HfO₂, less this stack's. The learned potential is poor for open 4f shells, so it melted Y in place of Dy, and only the DFT relaxation tells the two apart. There Dy is trivalent, with its 4f electrons held in the core, so their levels are left out of the gap.", "check_against_measurements": "This method missed its check: for six elements, differences between mean shifts were 0.32 V off, where 0.25 was allowed and predicting no change gives 0.44. That supports a large change's direction, and not its size. The other quantities are unchecked. No measured shift was compared for Ce. Measured with Dy alone, in other stacks: about −0.25 V from a 1 nm cap, of which an unknown share reached the interface (Van Elshocht et al., Journal of Vacuum Science and Technology B 27, 209, 2009).", "limits": "There is no silicon channel, gate metal or fixed charge, and the layer was put at the interface by hand. The potentials have no explicit long-range electrostatics. PET-MAD's energies favour large dipoles more than r²SCAN's do, so it probably exaggerates differences between layers. The slab's free faces can set its gap. The melt's height is fixed by an assumed volume for each oxide, which the added thickness mostly repeats.", "note": "This is one small glass. Its step scatters from glass to glass by 0.6 to 1.2 V, depending on the layer, so only the mean of many is a prediction. A state's shares are as our DFT code divides it among the atoms, and another division would give other shares.", "caution": "Some of these results are doubtful; see the notes after them.", "zero_of_the_shifts": "The blank only adds HfO₂ to HfO₂, which should shift nothing, yet its vacuum step lies 0.26 ± 0.05 V from that of the stack with no layer, for an unknown cause. So the zero of these shifts is unsure by about that much, and those from the blank were mostly more negative than the measured ones.", "threshold_shift_of_all_cells_V": {"mean": -0.391, "standard_error": 0.057, "cells": 126, "mean_from_the_stack_with_no_layer": -0.13}, "r2SCAN": {"vacuum_step_hafnia_less_silica_eV": -0.972, "slab_gap_eV": 1.081, "highest_filled_state_shares": {"O": 0.93, "Si": 0.0, "Hf": 0.06, "Ce": 0.01, "Dy": 0.0}, "lowest_empty_state_shares": {"O": 0.03, "Si": 0.0, "Hf": 0.0, "Ce": 0.97, "Dy": 0.0}, "threshold_shift_V": -0.718, "largest_force_left_eV_per_angstrom": 0.67, "dopants": {"Ce": {"effective_coordination_number": 4.89, "oxygen_bond_angstrom": 2.233, "share_of_its_oxygens_on_Si": 0.6, "share_of_its_oxygens_on_Hf": 0.44}, "Dy": {"effective_coordination_number": 5.74, "oxygen_bond_angstrom": 2.289, "share_of_its_oxygens_on_Si": 0.33, "share_of_its_oxygens_on_Hf": 0.5}}, "Si_O_Si_bridges": 38, "oxygens_on_one_Si": 20, "O_O_bonds": 0}, "structure_from_the_learned_potentials": {"cell_angstrom": [10.5, 10.5, 29.0], "elements": "O O O O O O O O O Si O O Si Si O Si Si Si O O O O O O O Si O O O O O Si O O O O O O O O O O Si Si Si O Si O O O Si O O O Si Si O O Si Si Si O Si O Si Si O O Si O Si Si O Hf O O O O O O O Hf Hf O O O Hf Hf O Hf O O O Hf Hf O Hf O O O Hf O O O O O O Hf O O O O Hf O O Hf O Hf Hf O O O O Hf O Hf O O O O O Hf O Hf Hf O Hf Hf O Hf O Hf O O O O Ce O O Ce O O O Dy Ce O Ce O O O Ce O Ce O O Dy O", "tags": "10010001001010111010110111011000110111100011001000000010111011111011000022212112122111212112221111111212121121222111112212211211122222122122212211111111111111111111111", "positions_angstrom": [[2.415, 1.882, 10.403], [7.977, 2.748, 6.714], [0.426, 9.484, 7.296], [2.515, 2.16, 13.06], [2.584, 2.646, 5.586], [4.185, 0.449, 6.047], [9.515, 9.741, 5.109], [1.68, 5.798, 9.732], [2.039, 4.202, 7.613], [7.746, 1.691, 7.909], [0.135, 9.417, 12.229], [6.371, 1.012, 7.452], [2.093, 0.703, 9.313], [0.568, 9.525, 5.67], [1.074, 9.26, 15.856], [5.218, 4.776, 9.484], [1.539, 5.54, 11.314], [9.56, 9.828, 8.084], [5.428, 0.518, 10.001], [1.297, 8.131, 5.172], [8.57, 6.056, 9.986], [3.11, 9.947, 9.5], [8.597, 4.931, 5.472], [8.316, 5.324, 12.484], [7.433, 2.184, 9.43], [1.602, 2.384, 11.736], [0.085, 3.268, 6.084], [9.78, 3.885, 13.946], [8.473, 7.861, 11.871], [8.351, 9.051, 7.328], [9.152, 0.88, 7.914], [5.559, 10.349, 6.705], [2.625, 10.385, 17.635], [0.159, 6.303, 11.708], [2.138, 6.81, 7.348], [0.613, 0.288, 9.827], [9.423, 9.166, 9.582], [4.972, 3.177, 9.801], [0.113, 1.815, 12.036], [9.245, 4.48, 8.056], [2.243, 1.184, 7.739], [7.773, 6.522, 7.423], [9.039, 6.419, 11.476], [4.487, 5.521, 12.386], [9.147, 3.828, 6.548], [1.614, 5.299, 5.29], [8.937, 5.294, 14.004], [8.038, 7.598, 5.087], [1.598, 0.23, 5.337], [6.657, 4.666, 8.683], [1.607, 3.85, 6.094], [4.051, 5.562, 8.606], [10.165, 6.702, 6.452], [6.602, 9.758, 5.566], [6.024, 2.013, 10.263], [1.216, 6.734, 6.013], [7.87, 5.043, 15.238], [9.013, 9.411, 16.189], [4.702, 9.642, 9.447], [2.69, 1.112, 6.169], [5.707, 2.311, 18.94], [5.263, 5.53, 10.93], [10.028, 10.04, 10.873], [5.281, 8.503, 10.408], [2.646, 9.636, 16.163], [8.066, 5.465, 8.604], [1.333, 3.981, 11.617], [8.596, 0.25, 11.38], [8.619, 6.443, 6.051], [5.19, 9.317, 7.937], [2.451, 5.576, 8.361], [8.099, 9.102, 5.716], [5.577, 3.961, 22.096], [4.107, 7.462, 23.483], [2.811, 2.215, 23.858], [7.511, 4.773, 18.027], [5.254, 9.211, 23.909], [9.198, 7.162, 17.752], [9.94, 4.2, 18.295], [8.106, 3.963, 21.906], [4.847, 0.924, 19.213], [6.693, 5.711, 22.387], [1.442, 2.215, 22.383], [6.869, 2.406, 20.106], [1.73, 5.689, 20.329], [0.588, 5.213, 16.044], [1.444, 9.213, 22.381], [0.197, 2.339, 17.927], [0.005, 2.211, 23.91], [2.881, 0.25, 19.577], [6.738, 5.683, 20.305], [2.812, 9.216, 23.856], [2.81, 5.718, 23.857], [4.107, 0.462, 23.486], [8.484, 4.068, 19.78], [2.024, 2.128, 19.984], [2.797, 4.074, 19.659], [3.434, 8.147, 16.203], [6.012, 9.847, 16.523], [1.443, 7.568, 18.102], [5.875, 9.49, 18.579], [2.857, 7.463, 21.899], [5.129, 5.82, 16.572], [5.252, 5.711, 23.909], [2.005, 3.889, 17.932], [8.061, 5.714, 23.863], [6.509, 7.544, 18.428], [7.442, 1.129, 16.304], [0.327, 3.964, 22.097], [4.732, 4.025, 13.035], [0.328, 7.464, 22.096], [0.005, 9.213, 23.909], [9.358, 7.463, 23.489], [8.993, 2.179, 16.836], [9.511, 2.245, 19.837], [9.232, 5.407, 16.885], [1.096, 2.007, 16.126], [2.56, 7.507, 19.753], [4.106, 3.961, 23.487], [8.107, 0.463, 21.904], [7.016, 9.282, 20.283], [8.063, 2.215, 23.864], [8.108, 7.462, 21.905], [10.404, 8.931, 17.624], [3.732, 6.026, 18.856], [6.694, 2.214, 22.389], [4.792, 3.682, 19.154], [4.096, 8.927, 19.441], [9.312, 5.792, 20.228], [2.856, 0.464, 21.9], [5.579, 0.464, 22.097], [9.359, 0.462, 23.487], [0.328, 0.463, 22.093], [1.442, 5.715, 22.383], [5.74, 5.667, 18.525], [5.253, 2.212, 23.913], [6.695, 9.213, 22.386], [8.764, 0.337, 19.814], [5.581, 7.462, 22.096], [9.357, 3.962, 23.49], [8.062, 9.216, 23.862], [8.242, 7.352, 19.753], [2.854, 3.964, 21.902], [0.004, 5.714, 23.911], [2.903, 5.938, 12.109], [10.428, 0.341, 18.41], [5.244, 8.624, 14.868], [9.584, 6.721, 14.425], [5.166, 9.935, 12.986], [6.776, 9.236, 11.795], [6.351, 1.979, 11.855], [6.158, 2.361, 17.395], [5.089, 6.492, 13.552], [4.595, 1.483, 13.466], [1.391, 3.458, 14.827], [9.498, 8.925, 19.608], [9.542, 8.972, 14.216], [8.514, 0.802, 14.305], [3.251, 4.393, 15.326], [3.558, 10.406, 15.05], [8.59, 2.084, 12.765], [1.664, 9.291, 20.284], [5.538, 4.408, 15.086], [7.205, 8.711, 13.995], [6.203, 2.21, 14.814], [2.6, 5.976, 16.81], [7.526, 0.296, 18.288]]}, "structure_after_r2SCAN": {"cell_angstrom": [10.5, 10.5, 29.0], "elements": "O O O O O O O O O Si O O Si Si O Si Si Si O O O O O O O Si O O O O O Si O O O O O O O O O O Si Si Si O Si O O O Si O O O Si Si O O Si Si Si O Si O Si Si O O Si O Si Si O Hf O O O O O O O Hf Hf O O O Hf Hf O Hf O O O Hf Hf O Hf O O O Hf O O O O O O Hf O O O O Hf O O Hf O Hf Hf O O O O Hf O Hf O O O O O Hf O Hf Hf O Hf Hf O Hf O Hf O O O O Ce O O Ce O O O Dy Ce O Ce O O O Ce O Ce O O Dy O", "tags": "10010001001010111010110111011000110111100011001000000010111011111011000022212112122111212112221111111212121121222111112212211211122222122122212211111111111111111111111", "positions_angstrom": [[2.4, 2.024, 10.292], [7.977, 2.748, 6.714], [0.426, 9.484, 7.296], [2.66, 2.169, 12.947], [2.584, 2.646, 5.586], [4.185, 0.449, 6.047], [9.515, 9.741, 5.109], [1.705, 5.783, 9.746], [2.039, 4.202, 7.613], [7.746, 1.691, 7.909], [0.214, 9.539, 12.205], [6.371, 1.012, 7.452], [2.082, 0.757, 9.306], [0.568, 9.525, 5.67], [1.102, 9.374, 15.52], [5.221, 4.787, 9.456], [1.674, 5.662, 11.347], [9.56, 9.828, 8.084], [5.44, 0.531, 10.021], [1.297, 8.131, 5.172], [8.665, 6.136, 9.921], [3.106, 10.016, 9.536], [8.597, 4.931, 5.472], [8.371, 5.408, 12.35], [7.428, 2.196, 9.424], [1.691, 2.489, 11.686], [0.085, 3.268, 6.084], [9.814, 3.97, 13.816], [8.629, 7.928, 11.866], [8.351, 9.051, 7.328], [9.152, 0.88, 7.914], [5.559, 10.349, 6.705], [2.488, 10.446, 17.404], [0.264, 6.395, 11.719], [2.138, 6.81, 7.348], [0.604, 0.349, 9.82], [9.445, 9.177, 9.582], [4.947, 3.195, 9.762], [0.171, 1.995, 11.942], [9.245, 4.48, 8.056], [2.243, 1.184, 7.739], [7.773, 6.522, 7.423], [9.158, 6.498, 11.402], [4.683, 5.887, 12.302], [9.147, 3.828, 6.548], [1.614, 5.299, 5.29], [8.927, 5.343, 13.88], [8.038, 7.598, 5.087], [1.598, 0.23, 5.337], [6.657, 4.666, 8.683], [1.607, 3.85, 6.094], [4.051, 5.562, 8.606], [10.165, 6.702, 6.452], [6.602, 9.758, 5.566], [6.008, 2.044, 10.242], [1.216, 6.734, 6.013], [7.854, 5.081, 15.072], [9.132, 9.898, 16.185], [4.687, 9.687, 9.436], [2.69, 1.112, 6.169], [5.773, 2.634, 18.637], [5.368, 5.606, 10.84], [10.02, 10.086, 10.848], [5.213, 8.503, 10.369], [2.654, 9.787, 15.9], [8.066, 5.465, 8.604], [1.532, 4.119, 11.779], [8.599, 0.272, 11.382], [8.619, 6.443, 6.051], [5.19, 9.317, 7.937], [2.451, 5.576, 8.361], [8.099, 9.102, 5.716], [5.655, 4.283, 21.829], [4.186, 7.784, 23.216], [2.89, 2.537, 23.591], [7.559, 5.142, 17.706], [5.332, 9.533, 23.642], [9.332, 7.506, 17.501], [9.977, 4.573, 18.016], [8.185, 4.285, 21.639], [4.848, 1.282, 18.896], [6.772, 6.033, 22.12], [1.521, 2.536, 22.116], [6.893, 2.758, 19.829], [1.827, 6.0, 20.071], [0.775, 5.391, 15.778], [1.523, 9.535, 22.114], [0.341, 2.739, 17.815], [0.084, 2.533, 23.643], [2.882, 0.549, 19.311], [6.807, 6.016, 20.019], [2.891, 9.538, 23.589], [2.889, 6.039, 23.59], [4.186, 0.783, 23.219], [8.517, 4.431, 19.504], [2.082, 2.451, 19.746], [2.928, 4.399, 19.46], [3.449, 8.309, 15.913], [6.085, 10.091, 16.371], [1.548, 7.805, 17.856], [5.951, 9.862, 18.42], [2.936, 7.785, 21.632], [5.2, 6.163, 16.258], [5.33, 6.033, 23.641], [2.03, 4.186, 17.791], [8.14, 6.036, 23.595], [6.59, 7.917, 18.137], [7.759, 1.224, 16.108], [0.405, 4.286, 21.83], [4.991, 4.568, 13.205], [0.406, 7.786, 21.828], [0.084, 9.535, 23.642], [9.436, 7.785, 23.222], [9.133, 2.414, 16.682], [9.57, 2.637, 19.63], [9.361, 5.79, 16.591], [1.208, 2.21, 16.041], [2.655, 7.804, 19.5], [4.184, 4.282, 23.22], [8.186, 0.785, 21.637], [7.102, 9.567, 20.055], [8.142, 2.537, 23.596], [8.187, 7.784, 21.637], [10.606, 9.32, 17.514], [3.829, 6.33, 18.614], [6.773, 2.535, 22.121], [4.872, 4.012, 18.768], [4.164, 9.274, 19.218], [9.372, 6.128, 19.958], [2.935, 0.785, 21.633], [5.658, 0.785, 21.829], [9.438, 0.784, 23.22], [0.407, 0.785, 21.825], [1.521, 6.036, 22.116], [5.833, 6.074, 18.233], [5.332, 2.534, 23.646], [6.774, 9.534, 22.119], [8.899, 0.701, 19.62], [5.66, 7.784, 21.828], [9.436, 4.284, 23.223], [8.141, 9.537, 23.594], [8.335, 7.697, 19.486], [2.933, 4.285, 21.635], [0.083, 6.035, 23.644], [3.045, 6.165, 12.08], [10.622, 0.72, 18.361], [5.434, 8.631, 14.916], [9.53, 6.755, 14.456], [5.374, 10.019, 13.043], [6.714, 9.02, 11.802], [6.333, 2.126, 11.82], [6.275, 2.615, 17.096], [5.345, 7.18, 13.001], [4.7, 1.489, 13.472], [1.53, 3.584, 14.657], [9.597, 9.259, 19.394], [9.627, 9.148, 14.135], [8.754, 0.891, 14.165], [3.425, 4.338, 15.348], [3.59, 10.668, 14.935], [8.6, 2.192, 12.629], [1.718, 9.57, 20.012], [5.709, 4.292, 15.27], [7.408, 8.804, 14.02], [6.495, 2.268, 14.594], [2.706, 6.165, 16.586], [7.604, 0.64, 18.149]]}, "notes_on_the_results": {"known_limit": "Where our DFT code holds a lanthanide's 4f shell in the core, it uses pslibrary's PAW files with an added f projector. That projector was set by agreement with VASP, so a repeat in VASP isn't wholly independent. "}, "run_times": ["melt and quench of 2 cells with the learned potential PET-MAD, 64 runs (167 atoms): 2,269 to 6,037 s each on 4 vCPUs (AMD EPYC, Intel Xeon).", "r²SCAN relaxation in our DFT code, 127 runs (167 atoms): 453 to 4,989 s each on 16 vCPUs (AMD EPYC, Intel Xeon).", "HSE06 single point in our DFT code, 4 runs (167 atoms): 740 to 1,771 s each on 16 vCPUs (Intel Xeon).", "r²SCAN relaxation in our DFT code, with no result as it passed its time limit: 21,604 s on 16 vCPUs (Intel Xeon)."]}